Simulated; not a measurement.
{"formula": "La2MgCoSb", "space_group": "P4/mmm", "property": "plasma frequency and Fermi velocity", "method": {"name": "r²SCAN+rVV10", "program": "The DFT code and BoltzTraP2 26.3.1", "known_error": "In our tests on 28 metals, its plasma frequencies missed the measured ones by 13% in the median and were mostly too high, most of all in the magnets Fe and FeSn, at 1.7 and 2.6 times the measured."}, "notes": ["BoltzTraP2 interpolated the bands from 384 irreducible k-points. The sums over the Fermi surface are at 300 K, without spin–orbit coupling. The plasma frequency is Drude's, unscreened. All electrons are taken to have one mean free path λ, which isn't calculated. Correlations that make electrons heavier are left out.", "The remaining notes are on the crystal's structure and ground state.", "r²SCAN puts the magnetic metals Cr, Fe and Co too low in energy beside many of their compounds, so one that has been made can seem unstable, most of all where that element is among its competing phases."], "values": {"plasma_frequency_eV": 3.07, "rms_fermi_velocity_1e5_m_per_s": 4.74, "resistivity_times_mean_free_path_1e-16_ohm_m2": 26.6, "lowest_plasma_frequency_eV": 2.9, "highest_plasma_frequency_eV": 3.15, "resistivity_times_mean_free_path_along_best_axis_1e-16_ohm_m2": 26.0, "resistivity_times_mean_free_path_along_worst_axis_1e-16_ohm_m2": 27.8}, "structure": {"cell": {"a": 5.133, "c": 4.942}, "sites": [["La", "2e", 0, 0.5, 0.5], ["Mg", "1a", 0, 0, 0], ["Co", "1b", 0, 0, 0.5], ["Sb", "1c", 0.5, 0.5, 0]], "relaxed_in": "r²SCAN+rVV10", "starting_structure": "a calculated one from the Alexandria database"}, "ground_state": {"method": "r²SCAN+rVV10", "program": "dft", "energy_above_hull_meV_per_atom": 143, "magnetic_order": "none"}, "notes_on_the_results": {"notes": ["The plasma frequency is 3.15 eV in the ab plane and 2.90 along c, with a root mean square of 3.07. On their own k-mesh, these sums have 0.42 states per eV and atom at the Fermi level.", "The resistivity times λ is 26.0 × 10⁻¹⁶ Ω m² in the ab plane and 27.8 along c, with a harmonic mean of 26.6."]}, "run_times": {"this_property": ["r²SCAN+rVV10 single point with band energies, 2 runs (5 atoms, 320 k-points): 13 s (bands at 70 k-points) and 15 s (bands at 150 k-points) on 4 vCPUs (AMD EPYC).", "r²SCAN+rVV10 single point with band energies, 3 runs (5 atoms, 320 k-points): from 8 s (bands at 384 k-points) to 9 s (bands at 320 k-points) on 16 vCPUs (AMD EPYC), summing to 25 s.", "BoltzTraP2, band interpolation and Boltzmann transport, 3 runs (5 atoms, 4 bands): from 3 s (70 irreducible k-points) to 5 s (384 irreducible k-points) on 4 vCPUs (Intel Xeon), summing to 12 s.", "Together these used 9.3 vCPU-minutes."]}}